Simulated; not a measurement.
{"formula": "MgZn4O5", "space_group": "P3m1", "property": "point defect", "of": {"defect": "interstitial Mg"}, "method": {"name": "r²SCAN supercell at one k-point, searched from several starting structures in PBEsol, corrected for its size, and set against HSE06's band edges", "program": "VASP 6.6.1, with our DFT code for the band edges and the permittivity, and pydefect 0.10.1 for the correction"}, "notes": ["Charges from +2 to 0 were calculated, in a supercell of 180 atoms whose images lie 9.7 Å apart. There, at one mean-value k-point, away from Γ, VASP relaxed eight defect structures with PBEsol, and then, with r²SCAN, the best at each charge that the defect held. A relaxation stops, often at its first step in the second functional, once it is predicted to gain under 4 meV more in the first or 8 meV in the second, and that gain is counted. One that runs out of steps may have up to 50 meV left. The size correction (after Kumagai and Oba) uses a static permittivity of 8.1 to 8.7 by axis.", "Only its likeliest places were calculated, so a lower one may have been missed. Only the nearest neighbours are listed, so longer bonds may be left out. HSE06 often makes so wide a gap too narrow, by a few tenths of an eV or, in the widest, by over 2 eV, so levels may lie further from one edge or both than is given, and one just inside the true gap may be missed. The edges' error also passes into the formation energies of charged states, and of those with a shallow or localised carrier.", "The remaining notes are on the crystal's structure and ground state.", "The gap of an oxide of Zn, Cd, In or tetravalent Sn in r²SCAN is often half the real one."], "caution": "Some of these results are doubtful; see the notes after them.", "structure": {"cell": {"a": 3.245, "c": 25.895}, "sites": [["Mg", "1a", 0, 0, 0], ["Mg", "1a", 0, 0, 0.1993], ["Zn", "1a", 0, 0, 0.3981], ["Zn", "1a", 0, 0, 0.5985], ["Zn", "1a", 0, 0, 0.799], ["Zn", "1b", "1/3", "2/3", 0.0984], ["Zn", "1b", "1/3", "2/3", 0.2978], ["Zn", "1b", "1/3", "2/3", 0.4983], ["Zn", "1b", "1/3", "2/3", 0.6988], ["Zn", "1b", "1/3", "2/3", 0.8992], ["O", "1a", 0, 0, 0.1229], ["O", "1a", 0, 0, 0.3215], ["O", "1a", 0, 0, 0.522], ["O", "1a", 0, 0, 0.7224], ["O", "1a", 0, 0, 0.9235], ["O", "1b", "1/3", "2/3", 0.0221], ["O", "1b", "1/3", "2/3", 0.2214], ["O", "1b", "1/3", "2/3", 0.4218], ["O", "1b", "1/3", "2/3", 0.6222], ["O", "1b", "1/3", "2/3", 0.8227]], "relaxed_in": "r²SCAN", "starting_structure": "a calculated one from the Materials Project"}, "values": {"host_band_gap_eV": 2.73, "stable_charges": [2, 1, 0], "further_charges_may_be_stable": true, "transition_levels": [{"charges": "+2/+1", "above_valence_band_eV": 2.5, "below_conduction_band_eV": 0.22, "kind": "shallow donor"}, {"charges": "+1/0", "above_valence_band_eV": 2.67, "below_conduction_band_eV": 0.05, "kind": "shallow donor"}], "formation_energy_with_fermi_level_at_valence_band_top_eV": {"+2": -1.58, "+1": 0.92, "0": 3.59}, "formation_energy_with_fermi_level_in_mid_gap_eV": 1.14, "growth_for_these_energies": {"favours_the_defect": "most", "chemical_potentials_from_elements_at_0_K_eV": {"Mg": -2.67}, "in_equilibrium_with": ["the phases into which the crystal would decompose, in its place", "elemental Zn", "solid MgO from the Materials Project", "solid ZnO from the Materials Project"]}, "opposite_growth": {"chemical_potentials_from_elements_at_0_K_eV": {"Mg": -4.85}, "in_equilibrium_with": ["the phases into which the crystal would decompose, in its place", "O₂ gas at 1000 K and 1 bar", "solid MgO from the Materials Project"], "adds_to_formation_energy_eV": 2.17}}, "ground_state": {"method": "r²SCAN", "program": "our DFT code", "energy_above_hull_meV_per_atom": 22, "magnetic_order": "none"}, "notes_on_the_results": {"notes": ["Aligned by the mean electrostatic potential, HSE06's valence-band top lies 0.92 eV below r²SCAN's, and its conduction-band bottom 0.35 eV above r²SCAN's, whose gap is 1.45 eV with the supercell's settings. Unless it is said below, a deep level stays put while those edges move, so its depth changes by that edge's shift.", "The level (+2/+1) is shallow: no deeper state of its electron was found by a search that began in PBEsol, and a hydrogen-like model with a calculated band mass of 0.27 free-electron masses binds it by roughly 0.22 eV. The level (+1/0) is shallow: no deeper state of its electron was found by a search that began in PBEsol, and a hydrogen-like model with a calculated band mass of 0.27 free-electron masses binds it by roughly 0.054 eV.", "At a charge of +2, it has 5 O at 1.94 to 2.18 Å, and one Zn atom has moved 0.9 Å away from it.", "These energies put the crystal 22 meV per atom above its competing phases of other formulas, which is within the functional's error, so it is taken as level with them, which narrows the chemical potentials' range or fixes them. From its element at 0 K, whatever else that would form, it costs 2.67 eV less.", "No run was made at a negative charge, since the search stops where PBEsol shows no level of the defect's own for more electrons, so such a state isn't ruled out.", "O₂ is taken as no richer than at 1000 K and 1 bar, and all else is at 0 K. With the Fermi level less than 0.79 eV above the valence-band top its energy is below zero, so it would form until it had pushed the Fermi level back."], "on_the_method": {"known_error": "This sort of defect wasn't checked systematically, but donors' levels deeper than 0.1 eV were 0.4 eV from measured ones on average, and anion vacancies' 0.6 eV; formation energies were 0.5 eV off for Schottky and Frenkel pairs, nearly all in halides, and a like calculation of neutral oxygen vacancies was 0.8 eV off."}}, "run_times": {"this_property": ["Our DFT code, r²SCAN single point (20 atoms, 49 k-points): 9 s on 4 vCPUs (AMD EPYC).", "Our DFT code, HSE06 single point (20 atoms, 144 k-points): 2.2 min on 16 vCPUs (AMD EPYC).", "Our DFT code, r²SCAN single point with band energies (20 atoms, 144 k-points, bands at 4 k-points): 19 s on 4 vCPUs (AMD EPYC).", "Our DFT code, r²SCAN DFPT Γ-point phonons, permittivity and Born charges with their ground state (20 atoms, 144 k-points, further k-points of its own for the field's response): 92 s on 16 vCPUs (AMD EPYC).", "pydefect, finite-size charge corrections, 8 runs: 2 to 3 s each on 4 vCPUs (Intel Xeon), summing to 22 s.", "Its runs, timed or not, include those on the perfect crystal, and any on an element, but not those behind its hull of competing phases."]}}